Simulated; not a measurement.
{"formula": "Ni2O(PO4)", "space_group": "Pnma", "property": "relaxed structure and formation energy", "method": {"name": "r²SCAN+U (U = 2.4 eV on Ni)", "program": "dft", "known_error": "On oxides and halides with a U in our tests, it missed measured formation enthalpies by 0.03 eV per atom and volumes by 1% on average. Its competing phases and elements may have used any of our builds. Put on one zero, their energies agreed within 0.13 meV per atom in nine of ten, but about one magnetic run in fifty ended in another state."}, "notes": ["A learned potential took the relaxation's first steps, and DFT finished it. No distortion of lower symmetry was looked for, except any that an order of spins or orbitals brings, so the crystal may be unstable against one.", "The hull is built from a list of measured and predicted phases of these elements, in the same method. Most of those were relaxed by a learned potential and then loosely by DFT, which in a few left the potential's cell as it was.", "The energies of the metals with a U, and of O₂, F₂ and Cl₂, each have a shift that is fitted to measured formation enthalpies.", "A label such as Ni1 counts that element's sites, in the structure's order.", "The formation energy is relative to Ni's fitted energy, black P (measured enthalpies usually start from red P or else from white P, which lies higher) and O₂'s fitted energy.", "r²SCAN+U can choose the wrong magnetic order, or give one to a crystal that really has none."], "caution": "Some of these results are doubtful; see the notes after them.", "structure": {"cell": {"a": 7.066, "b": 6.257, "c": 7.472}, "sites": [["Ni", "4a", 0, 0, 0], ["Ni", "4c", 0.141, 0.25, 0.2765], ["P", "4c", 0.379, 0.25, 0.8616], ["O", "4c", 0.0525, 0.25, 0.5244], ["O", "4c", 0.1951, 0.25, 0.9766], ["O", "4c", 0.3977, 0.25, 0.36], ["O", "8d", 0.1321, 0.5557, 0.2336]], "relaxed_in": "r²SCAN+U (U = 2.4 eV on Ni)", "before_relaxation": {"source": "a calculated one from the Materials Project", "space_group": "Pnma", "cell": {"a": 7.182, "b": 6.36, "c": 7.489}, "sites": [["Ni", "4a", 0, 0, 0], ["Ni", "4c", 0.1446, 0.25, 0.2764], ["P", "4c", 0.3809, 0.25, 0.8619], ["O", "4c", 0.0551, 0.25, 0.5255], ["O", "4c", 0.199, 0.25, 0.979], ["O", "4c", 0.4012, 0.25, 0.3612], ["O", "8d", 0.1317, 0.5572, 0.2333]]}}, "values": {"formation_energy_eV_per_atom": -1.731, "energy_above_hull_meV_per_atom": 47, "band_gap_eV": 0.0, "states_at_fermi_level_per_eV_per_atom": 0.19, "unenhanced_sommerfeld_coefficient_mJ_per_K2_per_mol_of_atoms": 0.45, "density_g_per_cm3": 4.59, "volume_Å3_per_atom": 10.32, "magnetic_order": "ferromagnetic", "kind_of_order_is_decided_in_this_method": true, "net_moment_μB_per_formula_unit": 3.0, "dimensions_of_bonding": 3, "is_polar": false, "nearest_neighbours_Å": {"P–O": 1.49, "Ni–O": 1.92}, "neighbours": {"Ni1": "6 O (2 at 2.01, 2 at 2.02 and 2 at 2.09 Å) [NiO₆ octahedron, angles 73 to 107°]", "Ni2": "6 O (5 at 1.92 to 2.00 and 1 at 2.27 Å) [NiO₆ octahedron, uneven bonds, angles 69 to 102°]", "P": "4 O (1 at 1.49, 2 at 1.55 and 1 at 1.56 Å)", "O1": "1 P at 1.49 Å and 1 Ni at 1.96 Å (P–O–Ni 143°)", "O2": "1 P at 1.56 Å and 3 Ni (2 at 2.09 and 1 at 2.27 Å)", "O3": "4 Ni (1 at 1.92, 1 at 2.00 and 2 at 2.02 Å)", "O4": "1 P at 1.55 Å and 2 Ni at 1.94 and 2.01 Å"}, "shortest_distances_of_other_pairs_Å": {"Ni–Ni": 2.78}, "lowest_mixture_of_other_formulas": [{"formula": "Ni3(PO4)2", "space_group": "P2_1/c", "share_of_atoms": 0.812, "formation_energy_eV_per_atom": -1.996, "structure_is_from": "the Materials Project"}, {"formula": "Ni7O8", "space_group": "Fm-3m", "share_of_atoms": 0.134, "formation_energy_eV_per_atom": -1.166, "structure_is_from": "our own calculations"}, {"formula": "O2", "share_of_atoms": 0.054}], "energy_above_that_mixture_meV_per_atom": 47}, "notes_on_the_results": {"notes": ["The states at the Fermi level are averaged over about 0.1 eV. Its bands overlap so little that this average may be what gives it most of them, so they and the Sommerfeld coefficient are only rough.", "Through its 6 O, Ni1 shares faces with 2 Ni, edges with 2 Ni, and corners with 2 Ni (Ni–O–Ni 121°) and 4 P. Through its 6 O, Ni2 shares faces with 2 Ni, and corners with 4 Ni (Ni–O–Ni 121 to 130°) and 4 P. Through its 4 O, P shares corners with 8 Ni.", "Another structure of this formula, one from the Materials Project in space group I4_1/amd, lies 14 meV per atom below the crystal. That structure has a formation energy of −1.745 eV per atom and 10.4 Å³ per atom, and is listed with 16 atoms in its primitive cell. On its own mesh of k-points, that structure's gap is zero in r²SCAN+U (a full calculation may find another magnetic order, and a gap that differs by about 1 eV).", "The gap depends on the magnetic order: on the k-points of the final runs in r²SCAN+U, an order with opposed spins at +6.3 meV per Ni has a gap of about 0.3 eV, where the given order has none.", "Occupations of the d shells' natural orbitals, out of 1 for each spin, with U = 2.4 eV on Ni: Ni1, majority 1.00 × 2, 0.99 × 2, 0.91 and minority 1.00 × 2, 0.99, 0.18, 0.13; Ni2, majority 1.00, 0.99 × 3, 0.80 and minority 1.00 × 3, 0.23, 0.15.", "The electrons with a U may settle in several states, and this is the lowest that a search found in this cell.", "It has no gap, as the valence and conduction bands overlap, by at least 0.06 eV.", "The crystal comes out as a metal with its U, which suits insulators: a U favours moments, and an order of charges or orbitals that would open a gap can be missed."]}, "run_times": {"relaxation_and_ground_state": ["The learned potential PET-OMat, first guess at the structure, which DFT may not use (32 atoms): 14 s on 4 vCPUs (AMD EPYC).", "r²SCAN+U single point, 5 runs (32 atoms): from 21 s (3×3×3 k-mesh, spin-polarised, light settings) to 39 s (36 k-points, spin-polarised) on 4 vCPUs, summing to 2.5 min.", "r²SCAN+U single point, 19 runs (spin-polarised): from 8 s (32 atoms, 54 k-points, light settings) to 94 s (32 atoms, 120 k-points) on 16 vCPUs, summing to 11 min.", "r²SCAN+U search for the lowest filling of the orbitals, 2 runs (32 atoms, 8 k-points, spin-polarised, light settings): 35 to 47 s each on 4 vCPUs (Intel Xeon).", "r²SCAN+U relaxation, 3 runs (32 atoms, spin-polarised): from 42 s (54 k-points, 6 steps) to 49 s (120 k-points, 8 steps) on 16 vCPUs (AMD EPYC), summing to 2.3 min.", "r²SCAN+U single point with band energies, 4 runs (32 atoms, 256 k-points, spin-polarised): from 51 s (bands at 11 k-points) to 1.8 min (bands at 148 k-points) on 16 vCPUs, summing to 5.0 min.", "Together these used 5.1 vCPU-hours."]}}